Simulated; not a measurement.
{"formula": "CdS", "space_group": "P6_3mc", "property": "band gap's change with temperature", "method": {"name": "the non-adiabatic theory of Allen, Heine and Cardona, with r²SCAN's electrons and harmonic phonons from displaced atoms in a supercell, and a learned potential's thermal expansion", "program": "VASP 6.6.1, with our DFT code for the Born charges, the electronic permittivity and the expansion's effect on the gap; UPET 0.3.1 for the learned potentials; phonopy 4.13.0 to test the phonons; and our own scripts for the force constants, the longest polar waves, Fröhlich's estimate and the expansion", "known_error": "In our tests on tetrahedral group IV, III–V and II–VI semiconductors, 12 slopes near 300 K were typically 12% off measurement, mostly too gentle, and 15 zero-point shifts 40% off (most against the values in Miglio et al., arXiv:2011.12765), mostly too large in size, but other crystals may err far more: in LiH the method missed nearly all of the gap's measured fall from 0 to 300 K."}, "notes": ["Each shift, and each change of the cell, is from the static crystal, whose atoms are at rest. A band edge's shift is positive upward in energy. The edges' wave vectors are the ground state's, and a real or warm crystal may order its valleys otherwise. Excitons, spin–orbit coupling and the phonons' anharmonicity are left out.", "The thermal expansion is by the quasi-harmonic approximation to first order, in the learned potential PET-OMAD, on a structure that the potential relaxed and DFT didn't. Its strains are put on the cell that is given, and DFT gives their effect on the gap.", "Such potentials' expansions are typically 10 to 20% off measurement, and sometimes far more, and they often err on which axis expands more.", "The phonons were calculated in one supercell, of 72 atoms and with one wave vector for its electrons, and interpolated to a mesh of 28×28×18, with a correction for longer polar waves.", "A broadening of the levels by 20 meV leaves the polar phonons' part of the slope unsure by about 20%, and usually too steep.", "The interpolation has the atoms' dipoles but not their quadrupoles, which overstates the piezoelectric coupling to sound, and can steepen the gap's fall by a few hundredths of a meV/K.", "The vibrations are calculated without rVV10, in the cell that was relaxed with it.", "Fröhlich's binding, αħω, is what the field of the polar phonons alone would give a carrier at its band edge, and is only for comparison. Its mass is the square of the mean of √m over directions and over the edge's bands, a polar phonon's energy from the edge.", "The gap at 300 K is the ground state's gap plus the shift, so it has that gap's error.", "The remaining notes are on the crystal's structure and ground state.", "The gap in r²SCAN+rVV10 is typically 20 to 30% too narrow, by our tests."], "structure": {"cell": {"a": 4.146, "c": 6.731}, "sites": [["Cd", "2b", "1/3", "2/3", 0], ["S", "2b", "1/3", "2/3", 0.3773]], "relaxed_in": "r²SCAN+rVV10", "starting_structure": "a measured one from the Crystallography Open Database"}, "values": {"slope_at_300_K_meV_per_K": -0.52, "zero_point_shift_meV": -98, "shift_at_300_K_meV": -211, "change_from_0_to_300_K_meV": -113, "band_gap_at_300_K_in_r²SCAN+rVV10_eV": 1.4, "by_vibrations_at_a_fixed_lattice": {"slope_at_300_K_meV_per_K": -0.49, "zero_point_shift_meV": -87, "shift_at_300_K_meV": -197}, "by_thermal_expansion": {"slope_at_300_K_meV_per_K": -0.03, "zero_point_shift_meV": -11, "shift_at_300_K_meV": -14}, "valence_edge_at_a_fixed_lattice": {"at": "Γ", "slope_at_300_K_meV_per_K": 0.24, "zero_point_shift_meV": 52, "shift_at_300_K_meV": 104}, "conduction_edge_at_a_fixed_lattice": {"at": "Γ", "slope_at_300_K_meV_per_K": -0.25, "zero_point_shift_meV": -36, "shift_at_300_K_meV": -93}, "frohlich_coupling": {"hole": 1.3, "electron": 0.55}, "frohlich_binding_meV": {"hole": 47, "electron": 20}, "frohlich_mass_m_e": {"hole": 0.86, "electron": 0.16}, "mean_electronic_permittivity": 5.4, "mean_static_permittivity": 8.8, "mean_polar_phonon_meV": 37, "mean_phonon_meV": 22, "rms_displacement_along_one_axis_pm": {"S": {"0 K": 5.4, "300 K": 12.5}, "Cd": {"0 K": 4.7, "300 K": 13.9}}, "volume_change_in_a_learned_potential_percent": {"0 K": 0.44, "300 K": 0.51}, "axes_change_at_300_K_in_a_learned_potential_percent": {"a": 0.15, "c": 0.21}}, "measured": ["The measured band gap is 2.58 eV, at 1.3 K, taken here to be of the form with space group P6_3mc (quoted by Meyer, thesis, 2003).", "A measured gap includes the effects of vibrations and of spin–orbit coupling, which usually narrow it, and an optical one is lower again by the exciton's binding. Where the gap is indirect, a value that isn't said to be direct or indirect may be the lowest direct gap.", "Measured: band gap 2.42 eV.", "Measured: band gap 2.42 eV (bulk).", "Measured: electronic permittivity 5.32 (wurtzite, 298 K).", "Measured: electronic permittivity 5.31 (wurtzite).", "Measured: electronic permittivity 5.4 (wurtzite).", "Measured: static permittivity 10 (wurtzite, 300 K).", "Measured: static permittivity 8.7 (300 K).", "Measured: static permittivity 9.53 (300 K, for longitudinal acoustic mode)."], "ground_state": {"method": "r²SCAN+rVV10", "program": "our DFT code", "energy_above_hull_meV_per_atom": 0, "band_gap_eV": 1.61, "magnetic_order": "none"}, "notes_on_the_results": {"notes": ["A second learned potential, PET-MAD, gives its own expansion, likewise of a structure that it relaxed, which moves the gap by −8 meV at 0 K and −6 meV at 300 K, with a slope of −0.007 meV/K.", "Halving that mesh moves the shifts at 0 and 300 K by 10 and 6 meV, and the slope by 0.07 meV/K.", "In VASP's runs for the vibrations, the gap between the wave vectors of the ground state's edges is 1.65 eV before any shift."]}, "run_times": {"this_property": ["Our DFT code, r²SCAN single point (4 atoms, 196 k-points): 3 s on 4 vCPUs (Intel Xeon).", "Our DFT code, r²SCAN DFPT permittivity and Born charges with their ground state (4 atoms, 196 k-points, 600-point k-mesh for the field's response in a reduced basis): 86 s on 4 vCPUs (Intel Xeon).", "The learned potential PET-OMAD, relaxation, and quasi-harmonic phonons in supercells (4-atom unit cell): 63 s on 4 vCPUs (AMD EPYC).", "Our DFT code, r²SCAN+rVV10 single point, 7 runs (4 atoms, 486 k-points): 5 to 6 s each on 4 vCPUs (Intel Xeon), summing to 39 s.", "Our DFT code, r²SCAN+rVV10 single point with band energies, 7 runs (4 atoms, 144 k-points, bands at 48 k-points): 6 to 7 s each on 4 vCPUs (Intel Xeon), summing to 46 s.", "The learned potential PET-MAD, relaxation, and quasi-harmonic phonons in supercells (4-atom unit cell): 85 s on 4 vCPUs (AMD EPYC)."]}}